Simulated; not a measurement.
{"formula": "CaCrIrO6", "space_group": "P-31c", "property": "effective masses", "method": {"name": "r²SCAN without spin–orbit coupling or phonons, as the bare bands' conductivity masses, averaged over each edge's carriers at 300 K", "program": "The DFT code and BoltzTraP2 26.3.1"}, "notes": ["A carrier's mass is the harmonic mean over directions.", "The distance to the next band is the least at one k-point, among the states within 0.1 eV of the edge.", "The masses are averaged over magnetic domains.", "Spin–orbit coupling on its heavy atoms can change the masses markedly.", "The moments are held in their order, which a real crystal may have lost at 300 K. Another order, even of nearly the same energy, can halve or double a heavy mass.", "The remaining notes are on the crystal's structure and ground state.", "The magnetic orders were compared without spin–orbit coupling, which is strong on Ir, and can change which is lowest.", "r²SCAN can choose the wrong magnetic order, or give one to a crystal that really has none."], "caution": "Some of these results are doubtful; see the notes after them.", "values": {"electron_mass_mₑ": 3.3, "electron_masses_by_direction_mₑ": {"in the ab plane": 2.5, "along c": 8.8}, "electron_density_of_states_mass_mₑ": 4.8, "effective_density_of_conduction_states_at_300_K_per_cm3": 2.6e+20, "distance_to_the_next_conduction_band_of_its_spin_eV": 0.0, "hole_mass_mₑ": 4.4, "hole_masses_by_direction_mₑ": {"in the ab plane": 4.0, "along c": 5.5}, "hole_density_of_states_mass_mₑ": 8.6, "effective_density_of_valence_states_at_300_K_per_cm3": 6.4e+20, "distance_to_the_next_valence_band_of_its_spin_eV": 0.0}, "structure": {"cell": {"a": 5.068, "c": 9.948}, "sites": [["Ca", "2b", 0, 0, 0], ["Cr", "2c", "1/3", "2/3", 0.25], ["Ir", "2d", "2/3", "1/3", 0.25], ["O", "12i", -0.0054, 0.3683, 0.6457]], "relaxed_in": "r²SCAN", "starting_structure": "a calculated one from the Alexandria database"}, "ground_state": {"method": "r²SCAN", "program": "dft", "energy_above_hull_meV_per_atom": 183, "magnetic_order": "antiferromagnetic"}, "notes_on_the_results": {"notes": ["HSE06 puts a band edge in another valley, so the masses may differ from these.", "The gap of these bands, 0.19 eV, is well under HSE06's, 1.32, but HSE06 can overstate the gaps of such compounds, so either may be the nearer.", "The real crystal may be a metal, without these band edges.", "The magnetic cell is twice as large as the crystal's primitive cell. That folds the bands, so the next band can be the same one, brought from another wavevector.", "The interpolation failed our checks on a uniform k-mesh of 128 points, so these masses are from one of 360, with any finer points near the band edges.", "The remaining notes are on the crystal's structure and ground state.", "In its magnetic order, a distortion strains the crystal by up to 1.1% and shifts atoms by up to 0.04 Å, which is averaged out in the structure that is given.", "The ground state's band edges weren't searched for again with spin–orbit coupling, so its gap with that may be too wide.", "Without a U, the gap in r²SCAN of a compound with moments on an open d shell can be several times too narrow."], "on_the_method": {"known_error": "We have no test on magnets or on bands as narrow as its electrons' and holes', whose masses depend strongly on the functional, and whose real carriers often hop as small polarons."}}, "run_times": {"this_property": ["r²SCAN single point with band energies, 16 runs (36 atoms, 90 k-points, spin-polarised): from 23 s (bands at 1 k-point) to 1.9 min (bands at 320 k-points) on 16 vCPUs, summing to 22 min.", "BoltzTraP2, band interpolation and Boltzmann transport (36 atoms, 20 bands, 540 irreducible k-points): 9 s on 4 vCPUs (AMD EPYC).", "BoltzTraP2, band interpolation and Boltzmann transport (36 atoms, 20 bands, 1,780 irreducible k-points): 2.2 min on 32 vCPUs (AMD EPYC).", "Together these used 7.0 vCPU-hours."]}}